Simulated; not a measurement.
{"property": "core-level binding energies and their shifts (XPS)", "surface": "bare Pt(111)", "species": "pyridine (pyridine), adsorbed whole. 5 of its C are each bonded to 1 Pt of the surface; its N is bonded to 1 Pt of the surface.", "structure_from": "r²SCAN+rVV10 in our DFT code relaxed it, after a search with a learned potential. It's the lowest structure found in which the adsorbate stays whole, and its reactions, which may lead lower, weren't searched for. In that functional it lies at -2.09 eV from the clean slab and the free adsorbate.", "series": ["Core levels after adsorption of pyridine on the close-packed faces of bare metals, changing the metal"], "slab": "The slab was cut from the bulk crystal, with 4 atomic layers. The lowest 2 are held at the bulk's places. Here its cell has 64 Pt, 5 C, N and 5 H in all, on 1.07 nm², which makes 0.94 of the added species per nm².", "definition": "A binding energy is the energy that takes one electron out of that atom's core shell, with the other electrons relaxed and the nuclei held, as in the main line of an X-ray photoelectron spectrum (XPS). It counts from the Fermi level. For a shift from a gas, the clean face's work function is added. A shift is this line less the other, so that a positive one is a higher binding energy. Its initial-state part is the change in the depth of the shell's Kohn–Sham level without a hole, and its final-state part is the rest, which is negative where the hole is better screened. Satellites, multiplets and vibrations are left out.", "method": "Plane-wave PAW DFT in VASP 6.6.1, in r²SCAN, RPBE and PBEsol, all on that one structure, with a cutoff of 450 eV, real-space projectors, Gaussian smearing of 0.15 eV, a Γ-centred 3×3 mesh, and the Coulomb kernel cut off across the vacuum. The PAW files are Pt, C, N_GW and H. Each energy is the difference of two self-consistent total energies, with and without the hole (ΔSCF). The hole is spherical and has no spin, and the rest of the core is frozen. The runs have no spin. The electron goes to the Fermi level. Our own classical correction, for a charge and its mirror image with the calculated dipole, takes out the repulsion of the hole's periodic images. Charges are Bader's, from critic2, and count the hole's own. They're only a rough guide to a shift, since a hole makes its atom's basin swell, and the border between two atoms of one element moves easily. So a species' gain of Bader electrons overstates what the hole draws from the slab, most of all where its atom is bonded to the surface. A bond here is a distance within about 0.4 Å of the sum of two covalent radii.", "scale": "The calculation gives only differences, so each functional is made to match one measured line of each element, which no shift depends on: N 1s at 405.52 eV in NH3 gas (as given by Jana and Herbert, 2023); C 1s at 290.84 eV in CH4 gas (as given by Wang and Chong, 2025); Pt 4f7/2 at 71.07 eV from the Fermi level in platinum (as given by NIST Technical Note 1289).", "known_errors": "Our lab check was on faces of metals, clean and with atoms or small molecules. r²SCAN missed 19 measured shifts of the substrate's own top atoms by 0.07 eV on average, or 20% of their mean size (RPBE by 0.06 eV and PBEsol by 0.06 eV), and by 0.1 at most, and had the right sign in 15 of the 15 of 0.2 eV or more. It missed 34 binding energies by 0.20 eV on average, or 0.05% (RPBE by 0.26 eV and PBEsol by 0.27 eV), and by 0.7 at most. In a change of those from one species or surface to another it missed by 0.29 eV, or 23% of the changes' mean size. That met our own marks. It had no case like this one, with such a species on this sort of substrate, so these values' errors may be larger. On the molecules by which we chose the PAW files, r²SCAN's shifts differed on average from those of all-electron PySCF, whose whole core relaxes, by 0.04 eV for N (1%; 8 molecules; 0.02 eV in the final-state part alone), 0.05 eV for C (1%; 10 molecules; 0.03 eV in the final-state part alone) and 0.03 eV for Pt (2%; 3 molecules; 0.05 eV in the final-state part alone). In tests on Al, Cu or Ru, a line moved by 0.02 eV on average and 0.07 at most with the holes twice as far apart, at the same coverage (6 holes, in PBEsol); by 0.01 eV on average and 0.02 at most with a finer k-mesh (6 holes, in PBEsol); by 0.04 eV on average and 0.14 at most with a cutoff of 600 eV and exact projectors (6 holes, in r²SCAN). At the top of a tall species the holes' distance moved one by 0.11 eV. No thicker slab of a metal was tested. No shift of a surface species from a free molecule was checked against measurements, and such a one also has the error of the face's vacuum level. The lines are for this coverage, and include the field of the species in the other cells. In three PBEsol tests outside metals, a quarter of the coverage moved a line by 0.14 to 0.37 eV, or 14 to 27% of the species' change to the vacuum level. A line also depends on its structure: bonds 0.02 Å shorter moved one molecule's Hf 4f by 0.22 eV.", "substrate": {"about": "Its own lines are of a hole in a supercell of 64 atoms of the bulk crystal, at the slab's calculated lattice. The scales' crystals have lattices of their own, so even a pure metal's line can differ a little from the one that sets its scale.", "binding_energy_eV": {"Pt 4f7/2": {"r²SCAN": 71.06, "RPBE": 71.06, "PBEsol": 71.06}}, "clean_face's_work_function_eV": {"r²SCAN": 5.79, "RPBE": 5.53, "PBEsol": 5.84}, "work_function_with_the_species_in_r²SCAN_eV": 4.68}, "lines": [{"line": "N 1s", "atom": "N1", "which_is": "N in pyridine, bonded to 2 C, and to Pt of the surface", "atoms_like_it_with_itself": 1, "bond_lengths_ang": {"C": [1.39, 1.39], "surface Pt": [2.13]}, "height_over_the_clean_face's_outermost_heavy_atom_ang": 2.1, "binding_energy_eV": {"r²SCAN": 397.88, "RPBE": 397.91, "PBEsol": 398.03}, "shifts": [{"from": "free pyridine's N bonded to 2 C", "eV": {"r²SCAN": -0.91, "RPBE": -1.04, "PBEsol": -0.81}, "initial-state_part_in_r²SCAN_eV": 2.48, "final-state_part_in_r²SCAN_eV": -3.39}], "in_r²SCAN": {"bader_charge_without_and_with_the_hole_e": [-1.13, -1.15], "species'_gain_of_bader_electrons_with_the_hole": 0.84, "correction_for_the_hole's_images_already_included_eV": 0.0}}, {"line": "C 1s", "atom": "C2", "which_is": "C in pyridine, bonded to H, N and C, and to Pt of the surface", "atoms_like_it_with_itself": 2, "bond_lengths_ang": {"H": [1.09], "N": [1.39], "C": [1.43], "surface Pt": [2.2]}, "height_over_the_clean_face's_outermost_heavy_atom_ang": 2.1, "binding_energy_eV": {"r²SCAN": 284.94, "RPBE": 284.91, "PBEsol": 284.99}, "shifts": [{"from": "free pyridine's C bonded to H, N and C", "eV": {"r²SCAN": -0.62, "RPBE": -0.77, "PBEsol": -0.57}, "initial-state_part_in_r²SCAN_eV": 2.36, "final-state_part_in_r²SCAN_eV": -2.98}], "in_r²SCAN": {"bader_charge_without_and_with_the_hole_e": [0.4, -0.75], "species'_gain_of_bader_electrons_with_the_hole": 0.86, "correction_for_the_hole's_images_already_included_eV": -0.01}}, {"line": "C 1s", "atom": "C3", "which_is": "C in pyridine, bonded to H and 2 C, and to Pt of the surface", "atoms_like_it_with_itself": 3, "bond_lengths_ang": {"H": [1.08], "C": [1.43, 1.47], "surface Pt": [2.19]}, "height_over_the_clean_face's_outermost_heavy_atom_ang": 2.1, "binding_energy_eV": {"r²SCAN": 284.33, "RPBE": 284.35, "PBEsol": 284.43}, "shifts": [{"from": "free pyridine's C bonded to H and 2 C (the one at 290.70 eV in r²SCAN, 1.39 and 1.39 Å from its heavy neighbours)", "eV": {"RPBE": -0.74, "PBEsol": -0.55}, "initial-state_part_in_r²SCAN_eV": 2.4, "final-state_part_in_r²SCAN_eV": -2.98}], "in_r²SCAN": {"bader_charge_without_and_with_the_hole_e": [-0.08, -1.16], "species'_gain_of_bader_electrons_with_the_hole": 0.86, "range_of_the_like_atoms'_initial-state_shifts_from_this_one_eV": [-0.1, 0.0], "correction_for_the_hole's_images_already_included_eV": -0.01}}, {"line": "Pt 4f7/2", "atom": "Pt4", "which_is": "surface Pt bonded to 9 Pt, and to 2 C of the species", "atoms_like_it_with_itself": 2, "bond_lengths_ang": {"Pt": "2.70 to 3.07", "species C": [2.19, 2.2]}, "height_over_the_clean_face's_outermost_heavy_atom_ang": 0.1, "binding_energy_eV": {"r²SCAN": 71.62, "RPBE": 71.55, "PBEsol": 71.53}, "shifts": [{"from": "the substrate's own line", "eV": {"r²SCAN": 0.55, "RPBE": 0.49, "PBEsol": 0.47}, "initial-state_part_in_r²SCAN_eV": 0.22, "final-state_part_in_r²SCAN_eV": 0.33}], "in_r²SCAN": {"bader_charge_without_and_with_the_hole_e": [0.04, 0.09], "correction_for_the_hole's_images_already_included_eV": 0.0}}, {"line": "Pt 4f7/2", "atom": "Pt5", "which_is": "surface Pt bonded to 9 Pt, and to C of the species", "atoms_like_it_with_itself": 1, "bond_lengths_ang": {"Pt": "2.79 to 2.89", "species C": [2.15]}, "height_over_the_clean_face's_outermost_heavy_atom_ang": 0.2, "binding_energy_eV": {"r²SCAN": 71.31, "RPBE": 71.25, "PBEsol": 71.23}, "shifts": [{"from": "the substrate's own line", "eV": {"r²SCAN": 0.24, "RPBE": 0.19, "PBEsol": 0.17}, "initial-state_part_in_r²SCAN_eV": -0.12, "final-state_part_in_r²SCAN_eV": 0.36}], "in_r²SCAN": {"bader_charge_without_and_with_the_hole_e": [0.03, 0.08], "correction_for_the_hole's_images_already_included_eV": 0.0}}, {"line": "Pt 4f7/2", "atom": "Pt6", "which_is": "surface Pt bonded to 9 Pt, and to N of the species", "atoms_like_it_with_itself": 1, "bond_lengths_ang": {"Pt": "2.75 to 2.91", "species N": [2.13]}, "height_over_the_clean_face's_outermost_heavy_atom_ang": 0.2, "binding_energy_eV": {"r²SCAN": 71.19, "RPBE": 71.14, "PBEsol": 71.14}, "shifts": [{"from": "the substrate's own line", "eV": {"r²SCAN": 0.13, "RPBE": 0.08, "PBEsol": 0.08}, "initial-state_part_in_r²SCAN_eV": -0.06, "final-state_part_in_r²SCAN_eV": 0.19}], "in_r²SCAN": {"bader_charge_without_and_with_the_hole_e": [0.14, 0.17], "correction_for_the_hole's_images_already_included_eV": 0.0}}], "agreement_of_the_functionals": {"shifts_whose_sign_they_agree_on": 5, "shifts_whose_sign_they_disagree_on": 0, "other_shifts_within_0.1_eV_of_zero_in_one_or_more": 1, "their_mean_span": "0.14 eV, or 27% of the shifts' mean size"}, "clean_face's_top_atoms'_binding_energies_in_r²SCAN_eV": ["Pt bonded to 9 Pt, 0.0 Å deep: 70.72", "Pt bonded to 12 Pt, 2.3 Å deep: 71.01"], "structure": {"about": "In Å, with z along the outward normal. The atoms with lines are numbered, and the rest of the species and the slab's nearest atoms follow.", "cell_ang": [[11.102, 0.0, 0.0], [-5.551, 9.615, 0.0], [0.0, 0.0, 20.0]], "atoms": ["N1 0.00 0.00 0.00", "C2 0.06 -1.39 0.04", "C3 2.49 -0.02 0.08", "Pt4 0.56 -2.09 -1.99", "Pt5 3.36 -1.94 -1.91", "Pt6 -0.82 0.47 -1.91", "C 2.59 -1.49 0.04", "C 1.23 0.64 0.04", "C 1.27 -2.14 0.08", "H 3.35 -1.93 0.68", "H 3.35 0.53 0.44", "H 1.18 1.69 0.31", "H -0.87 -1.86 0.31", "H 1.22 -3.17 0.44", "Pt 2.09 0.57 -1.99", "Pt -0.81 -4.42 -2.08", "Pt -3.56 0.44 -2.06", "Pt -2.16 2.87 -2.06", "Pt 0.63 -3.55 -4.34", "Pt 2.02 -4.43 -2.09", "Pt 0.60 2.93 -2.11", "Pt -2.23 -1.98 -2.11", "Pt -2.08 1.20 -4.28", "Pt 4.77 -4.34 -2.06", "Pt 6.14 -1.96 -2.06", "Pt -0.74 -1.17 -4.30", "Pt 4.85 0.47 -2.09", "Pt 2.00 -1.16 -4.30", "Pt 3.39 -3.53 -4.32", "Pt 4.76 -1.17 -4.32", "Pt 0.65 1.23 -4.30", "Pt -2.13 -6.71 -2.08"]}, "run_times": ["the ground state of a slab in VASP, in PBEsol and then RPBE and then r²SCAN (75 atoms): 1,634 s on 16 vCPUs (AMD EPYC).", "a core hole of a slab in VASP, in PBEsol and then RPBE and then r²SCAN, 6 runs (75 atoms): 1,096 to 2,167 s each on 16 vCPUs (AMD EPYC, Intel Xeon)."]}